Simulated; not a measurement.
{"formula": "CaSnO3", "space_group": "R-3", "property": "Seebeck coefficient against doping and temperature", "of": {"carriers": "holes"}, "method": {"name": "Boltzmann equation at a constant relaxation time, on r²SCAN's bands with spin–orbit coupling", "program": "The DFT code and BoltzTraP2 26.3.1"}, "notes": ["BoltzTraP2 interpolated the bands from 299 k-points that symmetry leaves distinct, and misses further points near the edges by about 3 meV.", "Each mass is that of one parabolic band with as many holes and the same conductivity or Seebeck coefficient.", "The values without an axis are for grains of all orientations side by side.", "While one sign of carrier conducts, the coefficient depends on how the relaxation time changes with energy, and not on its length. The second set of values has scattering in proportion to the density of states, which in doped crystals missed measurements by more, nearly always falling short, and sometimes had the wrong sign.", "Doping only moves the Fermi level in the static crystal's bands, which is crude at 10²¹ per cm³. Phonon drag and polarons are left out, and whether the crystal can be so doped or so heated isn't calculated.", "The remaining notes are on the crystal's structure and ground state.", "A real form can lie above another if it is made at high pressure or temperature. DFT can also misrank two forms, as r²SCAN puts rutile above anatase, and hcp Co above bcc.", "The gap in r²SCAN is typically 20 to 30% too narrow, by our tests."], "caution": "Some of these results are doubtful; see the notes after them.", "structure": {"cell": {"a": 5.502, "c": 15.3}, "sites": [["Ca", "6c", 0, 0, 0.1376], ["Sn", "6c", 0, 0, 0.3456], ["O", "18f", 0.0195, 0.3885, 0.924]], "relaxed_in": "r²SCAN", "starting_structure": "a measured one from the Crystallography Open Database"}, "values": {"net_doping_per_cm3": [1e+18, 1e+19, 1e+20, 1e+21], "seebeck_coefficient_microvolt_per_K": {"300 K": [826, 628, 429, 233], "600 K": [879, 681, 482, 284], "900 K": [908, 710, 512, 313]}, "seebeck_coefficient_with_scattering_by_density_of_states_microvolt_per_K": {"300 K": [783, 585, 387, 197], "600 K": [864, 666, 468, 271], "900 K": [902, 704, 506, 308]}, "seebeck_coefficient_by_axis_microvolt_per_K": {"a": {"300 K": [829, 631, 433, 236], "600 K": [879, 681, 482, 284], "900 K": [907, 708, 510, 311]}, "c": {"300 K": [817, 619, 421, 225], "600 K": [879, 680, 482, 284], "900 K": [913, 714, 516, 318]}}, "conductivity_over_relaxation_time_1e18_per_ohm_m_s": {"300 K": [0.0078, 0.078, 0.78, 7.4], "600 K": [0.0053, 0.053, 0.53, 5.1], "900 K": [0.0041, 0.041, 0.4, 3.9]}, "conductivity_over_relaxation_time_by_axis_1e18_per_ohm_m_s": {"a": {"300 K": [0.0083, 0.083, 0.83, 7.9], "600 K": [0.0057, 0.057, 0.57, 5.5], "900 K": [0.0044, 0.044, 0.44, 4.3]}, "c": {"300 K": [0.0067, 0.067, 0.67, 6.3], "600 K": [0.0044, 0.044, 0.44, 4.3], "900 K": [0.0034, 0.034, 0.34, 3.3]}}, "fermi_level_below_the_valence_band_top_eV": {"300 K": [-0.19, -0.13, -0.07, -0.01], "600 K": [-0.44, -0.32, -0.2, -0.08], "900 K": [-0.7, -0.52, -0.34, -0.16]}, "conductivity_mass_in_electron_masses": {"300 K": [3.6, 3.6, 3.6, 3.8], "600 K": [5.3, 5.3, 5.3, 5.5], "900 K": [7.0, 7.0, 7.0, 7.1]}, "seebeck_mass_in_electron_masses": {"300 K": [13, 13, 13, 13], "600 K": [9.9, 9.9, 9.9, 9.6], "900 K": [8.3, 8.3, 8.3, 8.1]}, "highest_power_factor_over_relaxation_time_1e10_W_per_m_K2_s": {"300 K": 40, "600 K": 41, "900 K": 39}, "doping_at_that_power_factor_per_cm3": {"300 K": 1e+21, "600 K": 1e+21, "900 K": 1e+21}, "seebeck_coefficient_at_that_power_factor_microvolt_per_K": {"300 K": 233, "600 K": 284, "900 K": 313}, "gap_of_these_bands_eV": 3.79}, "ground_state": {"method": "r²SCAN", "program": "dft", "energy_above_hull_meV_per_atom": 13, "magnetic_order": "none"}, "notes_on_the_results": {"notes": ["The bands have a gap of 3.79 eV, against a gap of 3.79 eV without spin–orbit coupling.", "Within 0.3 eV of their top, the valence bands have maxima at a point near k = (0.08, 0.27, 0.6) (6 valleys), at a point near k = (0.2, −0.11, 1.35) (one valley, 0.07 eV lower) and at the zone-boundary point k = (0, 0, 1.5) (one valley, shared by 2 bands, 0.27 eV lower). Here k is in the reciprocal axes of the conventional cell. Valleys with a barrier of under 15 meV between them count as one.", "The highest power factor is sought among the dopings of 10¹⁷ to 10²¹ per cm³ that give the coefficient the carriers' own sign, and leave the Fermi level within 0.5 eV of the gap. At 300, 600 and 900 K it is still rising at one of those limits.", "The remaining notes are on the crystal's structure and ground state.", "The crystal lies 13 meV per atom above another structure of this formula, a measured one (COD 9015404) in space group Pnma."], "on_the_method": {"known_error": "In our only tests with gaps over 1 eV in r²SCAN, on three oxides and TiCoSb, whose gaps reach 2.2 eV, it fell short of all 14 measured coefficients, typically by a third."}}, "run_times": {"this_property": ["r²SCAN+SOC single point with band energies, 3 runs (10 atoms, 4×4×4 k-mesh): from 6 s (bands at 15 k-points) to 32 s (bands at 268 k-points) on 16 vCPUs (AMD EPYC), summing to 47 s.", "BoltzTraP2, band interpolation and Boltzmann transport (10 atoms, 12 bands, 299 irreducible k-points): 11 s on 4 vCPUs (AMD EPYC).", "BoltzTraP2, band interpolation and search for valleys (10 atoms, 12 bands, 299 irreducible k-points): 5 s on 4 vCPUs (AMD EPYC).", "Together these used 14 vCPU-minutes."]}}